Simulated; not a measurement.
{"formula": "C17H17ClN2O3", "space_group": "P-1", "property": "Bader charges", "method": {"name": "r²SCAN+rVV10, with Bader's analysis of the density", "program": "our DFT code", "known_error": "In our tests on over 100 crystals, our DFT code's and VASP's mean charges of an element differed by 0.01 e in the median, and by about 0.3 e at most, in perchlorates, where our DFT code's match a calculation with all the electrons."}, "notes": ["Sites are numbered by element in the order of the structure's list, and are given only where an element's atoms differ by 0.05 e or more.", "A Bader charge is not an oxidation state: in a salt it's usually smaller, and in an alloy it also counts how the atoms share the space.", "Our own script averages the atoms' charges, and gives any maximum of the density on a bond between two like atoms of a non-metal or metalloid to those atoms.", "The remaining notes are on the crystal's structure and ground state.", "In a crystal of molecules, the gap in r²SCAN+rVV10 was typically 35 to 45% narrower than by G₀W₀ in our tests."], "caution": "The crystal's structure or ground state is in some doubt; see the notes after the results.", "values": {"mean_charges_e": {"C": 0.28, "H": 0.1, "O": -1.19, "N": -1.34, "Cl": -0.26}, "charges_of_unlike_sites_e": {"C1": -0.01, "C2": 1.65, "C3": 0.06, "C4": 0.0, "C5": 0.1, "C6": -0.03, "C7": -0.05, "C8": 0.13, "C9": 0.46, "C10": -0.04, "C11": -0.01, "C12": 0.4, "C13": -0.05, "C14": 0.18, "C15": -0.03, "C16": 0.88, "C17": 1.13, "H1": 0.05, "H2": 0.02, "H3": 0.02, "H4": 0.12, "H5": 0.03, "H6": 0.02, "H7": 0.03, "H8": 0.1, "H9": 0.03, "H10": 0.06, "H11": 0.06, "H12": 0.04, "H13": 0.06, "H14": 0.04, "H15": 0.04, "H16": 0.5, "H17": 0.51, "O1": -1.14, "O2": -1.24, "O3": -1.18}, "mean_basin_volumes_Å3": {"C": 9.1, "H": 6.0, "O": 14.5, "N": 18.6, "Cl": 32.2}}, "structure": {"cell": {"a": 8.297, "b": 9.509, "c": 11.107, "alpha": 112.41, "beta": 97.36, "gamma": 106.4}, "sites": [["C", "2i", 0.0124, 0.4633, 0.2704], ["C", "2i", 0.1009, 0.9589, 0.3169], ["C", "2i", 0.0781, 0.1029, 0.6707], ["C", "2i", 0.1038, 0.5289, 0.8399], ["C", "2i", 0.1259, 0.2681, 0.6715], ["C", "2i", 0.1493, 0.6498, 0.9719], ["C", "2i", 0.1649, 0.3999, 0.8151], ["C", "2i", 0.1788, 0.8751, 0.6742], ["C", "2i", 0.1951, 0.0293, 0.665], ["C", "2i", 0.2527, 0.6448, 0.0776], ["C", "2i", 0.3127, 0.2299, 0.1803], ["C", "2i", 0.3006, 0.1063, 0.235], ["C", "2i", 0.2668, 0.3942, 0.922], ["C", "2i", 0.2786, 0.2976, 0.611], ["C", "2i", 0.311, 0.5158, 0.0527], ["C", "2i", 0.307, 0.4174, 0.5648], ["C", "2i", 0.3934, 0.2189, 0.6141], ["H", "2i", 0.0132, 0.2681, 0.6091], ["H", "2i", 0.0404, 0.3517, 0.2312], ["H", "2i", 0.0449, 0.533, 0.6456], ["H", "2i", 0.045, 0.8035, 0.661], ["H", "2i", 0.1001, 0.7486, 0.9914], ["H", "2i", 0.1368, 0.5654, 0.3114], ["H", "2i", 0.2083, 0.1826, 0.0887], ["H", "2i", 0.2378, 0.8042, 0.604], ["H", "2i", 0.3079, 0.3419, 0.2556], ["H", "2i", 0.2855, 0.7403, 0.179], ["H", "2i", 0.3148, 0.9961, 0.1647], ["H", "2i", 0.3139, 0.2943, 0.9033], ["H", "2i", 0.3976, 0.155, 0.3307], ["H", "2i", 0.4372, 0.2593, 0.155], ["H", "2i", 0.3915, 0.5101, 0.1343], ["H", "2i", 0.3867, 0.8263, 0.4136], ["H", "2i", 0.4094, 0.666, 0.4484], ["O", "2i", 0.1271, 0.0579, 0.2573], ["O", "2i", 0.2137, 0.9141, 0.3545], ["O", "2i", 0.3586, 0.0965, 0.6526], ["N", "2i", 0.3212, 0.5173, 0.5265], ["N", "2i", 0.4555, 0.755, 0.4183], ["Cl", "2i", 0.3004, 0.9232, 0.8412]], "relaxed_in": "r²SCAN+rVV10", "starting_structure": "a measured one from the Crystallography Open Database"}, "ground_state": {"method": "r²SCAN+rVV10", "program": "our DFT code", "energy_above_hull_meV_per_atom": 246, "magnetic_order": "none"}, "notes_on_the_results": {"notes": ["The remaining notes are on the crystal's structure and ground state.", "The crystal's relaxation moved far from the starting structure.", "Its volume ends 8% smaller than in the measured structure from which it began. The calculation leaves out thermal and zero-point expansion."]}, "run_times": {"this_property": ["Our DFT code, r²SCAN+rVV10 single point with Bader charges (80 atoms, 60 k-points): 40 s on 16 vCPUs (AMD EPYC)."]}}